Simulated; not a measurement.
{"formula": "K3Cu(CN)4", "space_group": "R3c", "property": "infrared spectrum", "method": {"name": "r²SCAN, from the harmonic vibrations at Γ and the Born charges", "program": "dft", "known_error": "In our tests of r²SCAN on 200 measured infrared and Raman lines of 41 crystals, half of the frequencies were within 1.6% and nine in ten within 7%, soft ones worst, but no intensity was compared with a measurement."}, "notes": ["By symmetry, the optical modes are 11A1 + 23E, seen in both Raman and infrared spectra; and 12A2, seen in neither.", "Only a few kinds of bond are examined in naming a mode's motion, so it may also stretch others.", "The lines are at their harmonic, transverse frequencies. Stability away from Γ wasn't calculated. Intensities are areas, averaged over directions and for a mole of the formula as it's written. A relative one has the largest as 100, and is null where symmetry forbids the line. Brackets give the direction of the field that is absorbed. Only the main shares of the kinetic energy are given.", "The remaining notes are on the crystal's structure and ground state.", "The gap in r²SCAN is typically 20 to 30% too narrow, by our tests."], "values": {"infrared_active_lines": 34, "strongest_line_cm-1": 2113, "its_intensity_km_per_mol": 853, "total_intensity_km_per_mol": 2189, "highest_polar_longitudinal_frequency_cm-1": 2143, "lines": [{"frequency_cm-1": 48, "symmetry": "E (⊥ c)", "relative_intensity": 2, "raman_active": true, "kinetic_energy": "K 65%, Cu 15%"}, {"frequency_cm-1": 60, "symmetry": "A2", "relative_intensity": null, "raman_active": false, "kinetic_energy": "Cu 58%, C 21%"}, {"frequency_cm-1": 61, "symmetry": "E (⊥ c)", "relative_intensity": 0, "raman_active": true, "kinetic_energy": "K 35%, Cu 30%, N 20%"}, {"frequency_cm-1": 66, "symmetry": "A1 (∥ c)", "relative_intensity": 2, "raman_active": true, "kinetic_energy": "K 61%, Cu 18%"}, {"frequency_cm-1": 72, "symmetry": "E (⊥ c)", "relative_intensity": 5, "raman_active": true, "kinetic_energy": "K 77%"}, {"frequency_cm-1": 77, "symmetry": "A1 (∥ c)", "relative_intensity": 0, "raman_active": true, "kinetic_energy": "K 73%, N 17%"}, {"frequency_cm-1": 87, "symmetry": "A2", "relative_intensity": null, "raman_active": false, "kinetic_energy": "K 71%, N 21%"}, {"frequency_cm-1": 94, "symmetry": "A1 (∥ c)", "relative_intensity": 0, "raman_active": true, "kinetic_energy": "K 36%, N 32%, Cu 24%"}, {"frequency_cm-1": 100, "symmetry": "E (⊥ c)", "relative_intensity": 1, "raman_active": true, "kinetic_energy": "K 54%, N 37%"}, {"frequency_cm-1": 103, "symmetry": "E (⊥ c)", "relative_intensity": 1, "raman_active": true, "kinetic_energy": "K 53%, N 28%"}, {"frequency_cm-1": 108, "symmetry": "A2", "relative_intensity": null, "raman_active": false, "kinetic_energy": "K 55%, N 32%"}, {"frequency_cm-1": 109, "symmetry": "E (⊥ c)", "relative_intensity": 6, "raman_active": true, "kinetic_energy": "N 48%, K 35%"}, {"frequency_cm-1": 122, "symmetry": "E (⊥ c)", "relative_intensity": 0, "raman_active": true, "kinetic_energy": "N 64%, K 16%", "motion": "shifts CN groups"}, {"frequency_cm-1": 125, "symmetry": "A2", "relative_intensity": null, "raman_active": false, "kinetic_energy": "K 86%"}, {"frequency_cm-1": 131, "symmetry": "E (⊥ c)", "relative_intensity": 4, "raman_active": true, "kinetic_energy": "N 48%, K 30%, C 15%", "motion": "shifts CN groups"}, {"frequency_cm-1": 138, "symmetry": "E (⊥ c)", "relative_intensity": 14, "raman_active": true, "kinetic_energy": "K 63%, N 20%"}, {"frequency_cm-1": 140, "symmetry": "A1 (∥ c)", "relative_intensity": 4, "raman_active": true, "kinetic_energy": "K 51%, N 36%"}, {"frequency_cm-1": 147, "symmetry": "E (⊥ c)", "relative_intensity": 0, "raman_active": true, "kinetic_energy": "N 52%, K 37%"}, {"frequency_cm-1": 152, "symmetry": "A2", "relative_intensity": null, "raman_active": false, "kinetic_energy": "K 45%, N 41%"}, {"frequency_cm-1": 154, "symmetry": "E (⊥ c)", "relative_intensity": 0, "raman_active": true, "kinetic_energy": "N 46%, K 44%"}, {"frequency_cm-1": 173, "symmetry": "E (⊥ c)", "relative_intensity": 10, "raman_active": true, "kinetic_energy": "N 58%, K 32%", "motion": "shifts CN groups"}, {"frequency_cm-1": 183, "symmetry": "A1 (∥ c)", "relative_intensity": 18, "raman_active": true, "kinetic_energy": "N 59%, K 36%"}, {"frequency_cm-1": 185, "symmetry": "A2", "relative_intensity": null, "raman_active": false, "kinetic_energy": "N 63%, K 31%", "motion": "shifts CN groups"}, {"frequency_cm-1": 191, "symmetry": "E (⊥ c)", "relative_intensity": 2, "raman_active": true, "kinetic_energy": "N 78%", "motion": "shifts CN groups"}, {"frequency_cm-1": 254, "symmetry": "A1 (∥ c)", "relative_intensity": 0, "raman_active": true, "kinetic_energy": "C 71%, N 28%", "motion": "turns CN groups"}, {"frequency_cm-1": 255, "symmetry": "A2", "relative_intensity": null, "raman_active": false, "kinetic_energy": "C 70%, N 29%", "motion": "turns CN groups"}, {"frequency_cm-1": 263, "symmetry": "E (⊥ c)", "relative_intensity": 0, "raman_active": true, "kinetic_energy": "C 76%, N 23%", "motion": "turns CN groups"}, {"frequency_cm-1": 265, "symmetry": "E (⊥ c)", "relative_intensity": 0, "raman_active": true, "kinetic_energy": "C 75%, N 24%", "motion": "turns CN groups"}, {"frequency_cm-1": 325, "symmetry": "A1 (∥ c)", "relative_intensity": 0, "raman_active": true, "kinetic_energy": "C 38%, N 32%, Cu 30%", "motion": "shifts CN groups"}, {"frequency_cm-1": 325, "symmetry": "A2", "relative_intensity": null, "raman_active": false, "kinetic_energy": "C 38%, N 31%, Cu 31%", "motion": "shifts CN groups"}, {"frequency_cm-1": 343, "symmetry": "E (⊥ c)", "relative_intensity": 0, "raman_active": true, "kinetic_energy": "C 46%, Cu 31%, N 22%"}, {"frequency_cm-1": 344, "symmetry": "E (⊥ c)", "relative_intensity": 0, "raman_active": true, "kinetic_energy": "C 47%, Cu 31%, N 21%"}, {"frequency_cm-1": 359, "symmetry": "A1 (∥ c)", "relative_intensity": 0, "raman_active": true, "kinetic_energy": "N 49%, C 47%", "motion": "shifts CN groups"}, {"frequency_cm-1": 359, "symmetry": "A2", "relative_intensity": null, "raman_active": false, "kinetic_energy": "N 50%, C 46%", "motion": "shifts CN groups"}, {"frequency_cm-1": 401, "symmetry": "A1 (∥ c)", "relative_intensity": 0, "raman_active": true, "kinetic_energy": "C 76%, N 24%", "motion": "turns CN groups"}, {"frequency_cm-1": 402, "symmetry": "A2", "relative_intensity": null, "raman_active": false, "kinetic_energy": "C 75%, N 24%", "motion": "turns CN groups"}, {"frequency_cm-1": 403, "symmetry": "E (⊥ c)", "relative_intensity": 0, "raman_active": true, "kinetic_energy": "C 86%", "motion": "turns CN groups"}, {"frequency_cm-1": 403, "symmetry": "E (⊥ c)", "relative_intensity": 0, "raman_active": true, "kinetic_energy": "C 86%", "motion": "turns CN groups"}, {"frequency_cm-1": 412, "symmetry": "E (⊥ c)", "relative_intensity": 1, "raman_active": true, "kinetic_energy": "C 71%, N 27%"}, {"frequency_cm-1": 412, "symmetry": "E (⊥ c)", "relative_intensity": 0, "raman_active": true, "kinetic_energy": "C 70%, N 27%"}, {"frequency_cm-1": 2110, "symmetry": "A1 (∥ c)", "relative_intensity": 52, "raman_active": true, "kinetic_energy": "C 55%, N 45%", "motion": "stretches C–N"}, {"frequency_cm-1": 2111, "symmetry": "A2", "relative_intensity": null, "raman_active": false, "kinetic_energy": "C 55%, N 45%", "motion": "stretches C–N"}, {"frequency_cm-1": 2113, "symmetry": "E (⊥ c)", "relative_intensity": 100, "raman_active": true, "kinetic_energy": "C 55%, N 45%", "motion": "stretches C–N"}, {"frequency_cm-1": 2115, "symmetry": "E (⊥ c)", "relative_intensity": 28, "raman_active": true, "kinetic_energy": "C 55%, N 45%", "motion": "stretches C–N"}, {"frequency_cm-1": 2143, "symmetry": "A1 (∥ c)", "relative_intensity": 0, "raman_active": true, "kinetic_energy": "C 55%, N 45%", "motion": "stretches C–N"}, {"frequency_cm-1": 2144, "symmetry": "A2", "relative_intensity": null, "raman_active": false, "kinetic_energy": "C 55%, N 45%", "motion": "stretches C–N"}]}, "structure": {"cell": {"a": 9.64, "c": 17.042}, "sites": [["K", "18b", 0.044, 0.4275, 0], ["Cu", "6a", 0, 0, 0.0567], ["C", "6a", 0, 0, 0.1712], ["C", "18b", 0.0171, 0.1971, 0.5198], ["N", "6a", 0, 0, 0.2399], ["N", "18b", 0.0107, 0.3803, 0.1684]], "relaxed_in": "r²SCAN", "starting_structure": "a calculated one from the Materials Project"}, "ground_state": {"method": "r²SCAN", "program": "dft", "energy_above_hull_meV_per_atom": 44, "magnetic_order": "none"}, "notes_on_the_results": {"notes": ["The Born charges, as means over directions and each element's atoms, are 1.19 for K, −0.45 for Cu, 0.28 for C and −1.06 for N. A line's dipole needn't follow from the mean Born charges, since their principal values run from −0.24 to 1.36 for C and from −1.96 to −0.57 for N."]}, "run_times": {"this_property": ["r²SCAN DFPT Γ-point phonons, permittivity and Born charges with their ground state (24 atoms, 3×3×3 k-mesh, further k-points of its own for the field's response): 51 s on 16 vCPUs (AMD EPYC)."]}}